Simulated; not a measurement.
{"reaction": "HfCp(NMe2)3 + H2O → Hf(NMe2)3(OH) + CpH", "what": "Exchange of Cp in (cyclopentadienyl)tris(dimethylamido)hafnium with H2O, in the gas", "ligands": {"Cp": "cyclopentadienyl", "NMe2": "dimethylamido", "OH": "hydroxo"}, "about": "Each species is calculated as one uncharged molecule in vacuum, in its lowest form found, whatever its form in a real solid, liquid or vapour. Molecules are chosen to fill series, and some have never been made.", "series": ["Exchange of Cp in MCp(NMe2)3 with H2O, in the gas", "Exchange of Cp in HfCp(NMe2)3 with a co-reactant, in the gas"], "method": {"program": "The DFT code, in Gaussian basis sets, with all electrons and scalar relativity (X2C).", "structures": "Shapes, conformers and spins were searched with the learned potential OrbMol-v2. The lowest few of each spin were then relaxed in PBE0-D3(BJ), which also gave the harmonic vibrations. That used x2c-TZVPPall on C and H, and the energies' basis on other atoms.", "energies": "Single points on those structures, each with a search for lower electronic states, in x2c-TZVPPall (quadruple zeta from K on) with added diffuse functions, and with no counterpoise correction. Open shells are unrestricted, and so is a singlet where that lowers it. Each species has the spin that is lowest in ωB97M-V, which is the main method. ωB97M(2) is a double hybrid.", "CCSD(T)": "On restricted Hartree–Fock orbitals, in x2c-TZVPPall, plus MP2's change on going to x2c-QZVPPall with added diffuse functions. Hf to Hg instead have cc-pwCVTZ-PP and cc-pwCVQZ-PP, with core potentials. The valence is correlated, with any shells just under it, and the rest is frozen. It isn't extrapolated to a complete basis.", "thermal_terms": "An ideal gas at 1 bar, of rigid rotors with PBE0-D3(BJ)'s unscaled harmonic vibrations. The entropy of modes under about 100 cm⁻¹ is damped by Grimme's formula. Only one conformer counts, so entropies and free energies of floppy molecules are rough. All the methods share these terms, and the spin–orbit shift.", "charges_and_bond_orders": "Intrinsic charges and spin populations come from the DFT code's own form of intrinsic atomic orbitals, and bond orders are Wiberg–Mayer indices in similar orbitals.", "spin_orbit_coupling": "Its shift is that of self-consistent two-component PBE0, in a triple-zeta basis with spin–orbit core potentials on heavy atoms. A light degenerate radical has its first-order lowering instead, and a free F, Cl or Br atom has its hydride's shift plus that lowering (an atom's from the DFT code's built-in PBE atom)."}, "check_against_measurements": "This reaction counts as unchecked, as the check had too few cases like it. On 30 measured exchange enthalpies (nearly all the mean, per ligand, of replacing all of a centre's halides, methyls or hydrides with HF or water), ωB97M-V is off by a mean of 5 kJ/mol (11%), and passes the marks that were set beforehand.", "check_of_the_search": "Of 139 random reactions that were searched again, with 2.5 times the effort and other random starts, 0 of 263 species and 2 of 32 saddles came out over 4 kJ/mol lower. The largest fall in a barrier was 41 kJ/mol (13%). The reaction enthalpies moved by a mean of 0.1 kJ/mol (0.04%). That leaves out 1 whose repeat hadn't ended.", "products_less_reactants": {"enthalpy_at_298_K_kJ_per_mol": {"ωB97M-V": 21.2, "PBE0-D3(BJ)": 19.8, "r²SCAN-D4": 11.9, "ωB97M(2)": 31.2, "CCSD(T)": 16.8}, "agreement": "The 5 values agree on its sign. They span 19 kJ/mol, or 91% of ωB97M-V's.", "its_parts_kJ_per_mol": {"ωB97M-V electronic energy": 25.8, "spin–orbit shift": -0.1, "PBE0-D3(BJ) zero-point energy": -3.7, "heating to 298 K": -0.8}, "PBE0-D3(BJ)_entropy_at_298_K_J_per_mol_K": 59, "ωB97M-V_Gibbs_energy_at_1_bar_kJ_per_mol": {"298 K": 3, "500 K": -9, "700 K": -20}, "D3(BJ)_dispersion's_part_of_PBE0's_value_kJ_per_mol": 21.6}, "barrier": {"path": "One step, in the reactant's spin, in which one molecule of the co-reactant binds to the centre, and passes a hydrogen to the leaving ligand's donor atom. No other mechanism was searched, and one may be faster. Any complex of the two reactants isn't calculated here. Where a Lewis acid meets a base such as NH3 or H2O, the barrier from their complex can be higher by 100 kJ/mol or more.", "search": "It's the lowest found in 40 tries with the learned potential OrbMol-v2, refined in PBE0-D3(BJ). Only the potential's own saddle, which lies close by, was followed downhill to both sides.", "check_against_measurements": "This kind of step is unchecked, as the check had no such case. A check on 9 measured activation energies (of β-hydride elimination from alkyls of B, Al and Ga, and of the decay of SiH4, Si2H6 and GeH4) missed its marks, as only 5 gave a saddle in PBE0. With ωB97M-V added for such saddles, 9 of the same cases give one, and ωB97M-V is off by a mean of 10 kJ/mol (6.3%), and most on Si2H6, whose saddle lies under its products. Its changes between like molecules are 83% off, and too few are clear for a verdict.", "from_the_separate_reactants_to_the_saddle_without_tunnelling": {"enthalpy_at_298_K_kJ_per_mol": {"ωB97M-V": 71.7, "PBE0-D3(BJ)": 59.2, "r²SCAN-D4": 47.0, "ωB97M(2)": 79.0, "CCSD(T)": 73.1}, "agreement": "The 5 values agree on its sign. They span 32 kJ/mol, or 44% of ωB97M-V's.", "its_parts_kJ_per_mol": {"ωB97M-V electronic energy": 83.1, "spin–orbit shift": 0.0, "PBE0-D3(BJ) zero-point energy": -6.9, "heating to 298 K": -4.4}, "PBE0-D3(BJ)_entropy_at_298_K_J_per_mol_K": -152, "ωB97M-V_Gibbs_energy_at_1_bar_kJ_per_mol": {"298 K": 117, "500 K": 149, "700 K": 180}, "D3(BJ)_dispersion's_part_of_PBE0's_value_kJ_per_mol": -10.0}, "saddle_in_PBE0-D3(BJ)": {"imaginary_wavenumber_cm⁻¹": 1044, "breaking": [{"bond": "O–H", "length_Å": 1.282, "order": 0.37}, {"bond": "Hf–C", "length_Å": 3.768, "order": 0.03}], "forming": [{"bond": "C–H", "length_Å": 1.354, "order": 0.41}, {"bond": "Hf–O", "length_Å": 2.094, "order": 0.6}], "moving_hydrogen's_intrinsic_charge_e": 0.32, "centre's_intrinsic_charge_e": 1.42, "atoms_Å": "Hf 0.000 0.000 0.000; C 2.122 2.671 -1.601; C 2.665 1.817 -0.585; C 2.539 0.506 -1.012; C 2.037 0.519 -2.358; C 1.831 1.823 -2.730; H 2.305 3.736 -1.660; H 3.029 2.154 0.375; H 2.871 -0.375 -0.476; H 1.854 -0.357 -2.962; H 1.431 2.161 -3.676; C 0.263 -1.681 2.480; N 0.936 -0.682 1.679; C 2.164 -0.276 2.313; H 0.888 -2.578 2.606; H 0.027 -1.306 3.486; H -0.676 -1.992 2.018; H 2.678 0.490 1.734; H 1.985 0.132 3.318; H 2.856 -1.124 2.431; C -0.833 -1.316 -2.549; N -0.214 -1.553 -1.271; C 0.133 -2.935 -1.077; H -1.069 -0.254 -2.682; H -0.180 -1.605 -3.385; H -1.774 -1.875 -2.659; H 0.843 -3.285 -1.840; H 0.597 -3.082 -0.100; H -0.750 -3.589 -1.134; C -2.326 0.977 1.659; N -1.930 0.010 0.664; C -2.992 -0.923 0.397; H -2.619 0.493 2.603; H -1.511 1.669 1.888; H -3.186 1.580 1.327; H -2.681 -1.655 -0.349; H -3.896 -0.419 0.024; H -3.289 -1.472 1.304; O -0.145 2.035 -0.470; H 0.896 2.512 -1.047; H -0.967 2.416 -0.779"}}, "rates": {"method": "Transition-state theory for this one path, with no tunnelling or recrossing, for a free precursor molecule in 100 Pa of the co-reactant. It's capped where the step or its reverse would outrun the collisions of hard spheres 5 Å across. Where the two bind by over about 90 kJ/mol, most of the precursor can be held as their complex, and reacts more slowly than this. It's the forward rate alone, in the high-pressure limit, so a small molecule at a reactor's pressure can be far slower, and a surface far faster. The rates aren't checked against measurements, and an error of 10 kJ/mol changes one 8-fold at 300 °C. The methods share their entropies, whose error can be tenfold too, and isn't in the spread.", "200 °C": {"log10_of_the_rate_per_s": {"ωB97M-V": -6.0, "PBE0-D3(BJ)": -4.6, "r²SCAN-D4": -3.2, "ωB97M(2)": -6.8, "CCSD(T)": -6.1}, "spread_across_methods_in_powers_of_ten": 3.5, "in_ωB97M-V": {"set_by": "the saddle", "ΔH_kJ_per_mol": 72, "log10_of_the_prefactor_of_exp(−ΔH/RT)_per_s": 2.0}}, "300 °C": {"log10_of_the_rate_per_s": {"ωB97M-V": -4.5, "PBE0-D3(BJ)": -3.4, "r²SCAN-D4": -2.3, "ωB97M(2)": -5.2, "CCSD(T)": -4.7}, "spread_across_methods_in_powers_of_ten": 2.9, "in_ωB97M-V": {"set_by": "the saddle", "ΔH_kJ_per_mol": 73, "log10_of_the_prefactor_of_exp(−ΔH/RT)_per_s": 2.1}}, "400 °C": {"log10_of_the_rate_per_s": {"ωB97M-V": -3.5, "PBE0-D3(BJ)": -2.5, "r²SCAN-D4": -1.6, "ωB97M(2)": -4.1, "CCSD(T)": -3.6}, "spread_across_methods_in_powers_of_ten": 2.5, "in_ωB97M-V": {"set_by": "the saddle", "ΔH_kJ_per_mol": 74, "log10_of_the_prefactor_of_exp(−ΔH/RT)_per_s": 2.3}}}, "species": [{"species": "HfCp(NMe2)3", "name": "(cyclopentadienyl)tris(dimethylamido)hafnium", "formula": "C11H23HfN3", "spin": "singlet", "starts_relaxed": {"by the learned potential": 44, "by DFT, until clearly higher": 1}, "in_PBE0-D3(BJ)": {"bonds_to_the_centre": [{"ligand": "Cp", "count": 1, "binds": "by 5 of its 5 possible donor atoms", "distances_Å": {"Hf–C": [2.515, 2.531, 2.541, 2.555, 2.555]}, "sum_of_those_bonds'_orders": 1.02, "ligand's_intrinsic_charge_e": -0.39}, {"ligand": "NMe2", "count": 3, "distances_Å": {"Hf–N": 2.044}, "bond_order": 0.98, "relaxed_force_constant_N_per_m": 293, "ligand's_intrinsic_charge_e": -0.31}], "angles_degrees": {"Cp–Hf–N": [112, 116, 118], "N–Hf–N": [102, 103, 105]}, "centre's_charge_e": {"intrinsic": 1.34, "Bader": 2.39}, "dipole_moment_D": 0.19, "highest_filled_level_eV": -5.57, "orbital_gap_eV": 5.29, "zero_point_energy_kJ_per_mol": 862.3, "entropy_at_298_K_J_per_mol_K": 610, "strongest_harmonic_infrared_bands_[cm⁻¹,km/mol]": [[992, 345], [1286, 141], [2955, 401], [2964, 403], [2994, 210]], "atoms_Å": "Hf 0.000 0.000 0.000; C 1.591 1.993 -0.160; C 2.215 0.937 -0.863; C 1.432 0.645 -1.997; C 0.316 1.507 -1.988; C 0.419 2.345 -0.854; H 1.942 2.438 0.759; H 3.131 0.439 -0.586; H 1.637 -0.121 -2.729; H -0.480 1.530 -2.718; H -0.286 3.110 -0.569; C -0.023 -1.059 2.782; N 0.843 -0.414 1.815; C 2.146 -0.202 2.388; H 0.371 -2.041 3.083; H -0.124 -0.457 3.697; H -1.024 -1.212 2.374; H 2.816 0.292 1.687; H 2.092 0.417 3.296; H 2.616 -1.153 2.682; C -0.749 -1.980 -2.220; N -0.263 -1.824 -0.874; C 0.081 -3.098 -0.294; H -1.024 -1.017 -2.659; H 0.000 -2.445 -2.880; H -1.646 -2.616 -2.254; H 0.857 -3.615 -0.878; H 0.458 -2.973 0.722; H -0.790 -3.770 -0.252; C -2.194 1.663 1.295; N -1.924 0.501 0.488; C -3.140 -0.133 0.053; H -2.802 1.408 2.176; H -1.268 2.110 1.667; H -2.741 2.442 0.741; H -2.921 -1.028 -0.531; H -3.758 0.536 -0.567; H -3.764 -0.437 0.908"}}, {"species": "H2O", "name": "water", "formula": "H2O", "smiles": "O", "spin": "singlet"}, {"species": "Hf(NMe2)3(OH)", "name": "tris(dimethylamido)(hydroxo)hafnium", "formula": "C6H19HfN3O", "spin": "singlet", "starts_relaxed": {"by the learned potential": 32, "by DFT, until clearly higher": 2}, "in_PBE0-D3(BJ)": {"bonds_to_the_centre": [{"ligand": "NMe2", "count": 3, "distances_Å": {"Hf–N": 2.029}, "bond_order": 0.97, "relaxed_force_constant_N_per_m": 310, "ligand's_intrinsic_charge_e": -0.33}, {"ligand": "OH", "count": 1, "distances_Å": {"Hf–O": 1.945}, "bond_order": 0.96, "relaxed_force_constant_N_per_m": 287, "ligand's_intrinsic_charge_e": -0.42}], "angles_degrees": {"N–Hf–N": [106, 107, 108], "N–Hf–O": [111, 114]}, "centre's_charge_e": {"intrinsic": 1.44, "Bader": 2.51}, "dipole_moment_D": 0.73, "highest_filled_level_eV": -5.86, "orbital_gap_eV": 5.53, "zero_point_energy_kJ_per_mol": 671.5, "entropy_at_298_K_J_per_mol_K": 585, "strongest_harmonic_infrared_bands_[cm⁻¹,km/mol]": [[991, 384], [1292, 152], [2965, 686], [2998, 293], [4026, 160]], "atoms_Å": "Hf 0.000 0.000 0.000; C 2.378 0.902 1.611; N 1.035 1.252 1.215; C 0.592 2.480 1.823; H 2.690 -0.043 1.156; H 3.106 1.668 1.304; H 2.467 0.783 2.701; H 0.613 2.422 2.922; H -0.431 2.710 1.521; H 1.228 3.329 1.534; C -2.790 -0.034 1.165; N -1.967 0.499 0.106; C -2.717 1.335 -0.795; H -2.210 -0.686 1.826; H -3.627 -0.630 0.773; H -3.221 0.764 1.787; H -3.150 2.205 -0.277; H -2.077 1.710 -1.596; H -3.553 0.790 -1.258; C 1.541 1.397 -2.384; N 0.604 0.424 -1.889; C 0.042 -0.384 -2.945; H 1.068 2.088 -3.098; H 2.384 0.922 -2.908; H 1.946 1.989 -1.562; H -0.671 -1.115 -2.546; H -0.503 0.225 -3.681; H 0.813 -0.947 -3.491; O 0.277 -1.854 0.518; H 0.541 -2.751 0.349"}}, {"species": "CpH", "name": "cyclopentadiene", "formula": "C5H6", "smiles": "C1=CCC=C1", "spin": "singlet"}], "run_times": ["search over shapes, conformers and spins, with the learned potential OrbMol-v2, 4 runs (3 to 38 atoms): 13 to 651 s each on 4 vCPUs (AMD EPYC, Intel Xeon).", "PBE0-D3(BJ) relaxations and vibrations, in the DFT code, 2 runs (30 to 38 atoms): 435 to 470 s each on 16 vCPUs (AMD EPYC).", "single points in four functionals, with PBE0's charges and bond orders, in the DFT code, 3 runs (30 to 41 atoms): 138 to 251 s each on 16 vCPUs (AMD EPYC).", "PBE0-D3(BJ) relaxations and vibrations, in the DFT code, 2 runs (3 to 11 atoms): 7 to 23 s each on 4 vCPUs (AMD EPYC).", "single points in four functionals, with PBE0's charges and bond orders, in the DFT code, 2 runs (3 to 11 atoms): 13 to 40 s each on 4 vCPUs (AMD EPYC).", "PBE0 single points without and with spin–orbit coupling, in the DFT code, 2 runs (38 to 41 atoms): 16 to 19 s each on 16 vCPUs (AMD EPYC).", "CCSD(T) in a triple-zeta basis, and MP2 in a quadruple-zeta one, in the DFT code, 2 runs (30 to 38 atoms): 64 to 158 s each on one H200.", "PBE0 single points without and with spin–orbit coupling, in the DFT code, 2 runs (3 to 11 atoms): 3 to 6 s each on 4 vCPUs (AMD EPYC).", "CCSD(T) in a triple-zeta basis, and MP2 in a quadruple-zeta one, in the DFT code (3 atoms): 3 s on 4 vCPUs (AMD EPYC).", "PBE0 single points without and with spin–orbit coupling, in the DFT code (30 atoms): 16 s on 8 vCPUs (AMD EPYC).", "CCSD(T) in a triple-zeta basis, and MP2 in a quadruple-zeta one, in the DFT code (11 atoms): 24 s on 8 vCPUs (AMD EPYC).", "search for the saddle point, with the learned potential OrbMol-v2 (41 atoms): 1,305 s on 4 vCPUs (Intel Xeon).", "PBE0-D3(BJ) saddle search and vibrations, in the DFT code (41 atoms): 454 s on 16 vCPUs (AMD EPYC).", "CCSD(T) in a triple-zeta basis, and MP2 in a quadruple-zeta one, in the DFT code (41 atoms): 403 s on one H100."]}